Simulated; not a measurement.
{"material": "amorphous SiO₂/largely crystalline HfO₂ with an oxide layer of 50% Al and 50% Ti, at 3.6×10¹⁴ cations/cm²", "family": "thinner and thicker dipole layers between amorphous silica and largely crystalline hafnia", "design": {"dopant": "Al", "codopant": "Ti", "share": 50, "cations": 4}, "added_cations_1e14_per_cm2": {"Al": 1.81, "Ti": 1.81}, "method": "Learned potentials made this structure. NEP89 quenched the two films, and PET-MAD relaxed them, and then, with every mass set to 25 u, melted the middle of the stack at 5000 K, held it at 3200 K for 4.5 ps, cooled it to 1400 K in 9 ps and then to 100 K, and relaxed it. r²SCAN at 500 eV (PAW, Γ point, dipole correction) then relaxed it for up to 12 steps, towards 0.12 eV/Å. Atoms tagged 0 stayed where the potentials put them, and those tagged 2 moved as one body. The undoped stacks' and crystalline oxides' values were calculated beforehand in the DFT code, with the same PAW files. A threshold shift is the vacuum step of a blank, which is the same stack with a layer of HfO₂, less this stack's. The blank's layer has as many cations as this one. What HSE06 adds to the blank is taken from a blank with eight. No cell was tested for whether bonds still join the silica to the hafnia.", "check_against_measurements": "At this dose the method failed its check. With La, Al and Y, mean shifts from the blank were 0.165 V off, where predicting no shift gives 0.166, though the three came out in the measured order. From the stack with no layer, which wasn't the check's zero, they were 0.05 V off. The measured values were interpolated or scaled from other doses, and the other elements and quantities are unchecked at this one. Measured with Al alone, in other stacks: +40 mV for each 10¹⁴/cm² (Suarez-Segovia et al., IEEE Electron Device Letters), and +0.12 V for 0.56 nm of its oxide (Zheng et al., IEEE Transactions on Electron Devices, 2022). Measured with Ti alone, in other stacks: about +0.25 V for 1 nm of its oxide (Maeng et al., Applied Physics Letters 96, 082905, 2010).", "limits": "There is no silicon channel, gate metal or fixed charge, and the layer was put at the interface by hand. The potentials have no explicit long-range electrostatics. PET-MAD's energies favour large dipoles more than r²SCAN's do, so it probably exaggerates differences between layers. The slab's free faces can set its gap. The melt's height is fixed by an assumed volume for each oxide, which the added thickness mostly repeats.", "note": "This is one small glass. Its step scatters from glass to glass by 0.6 to 1.2 V, depending on the layer, so only the mean of many is a prediction. A state's shares are as the DFT code divides it among the atoms, and another division would give other shares.", "zero_of_the_shifts": "The blank only adds HfO₂ to HfO₂, which should shift nothing, yet its vacuum step lies 0.21 ± 0.05 V from that of the stack with no layer, for an unknown cause. So the zero of these shifts is unsure by about that much, and those from the blank were mostly more negative than the measured ones.", "threshold_shift_of_all_cells_V": {"mean": 0.027, "standard_error": 0.071, "cells": 127, "mean_from_the_stack_with_no_layer": 0.244}, "r2SCAN": {"vacuum_step_hafnia_less_silica_eV": -0.579, "slab_gap_eV": 3.824, "highest_filled_state_shares": {"O": 0.95, "Si": 0.0, "Hf": 0.05, "Al": 0.0, "Ti": 0.0}, "lowest_empty_state_shares": {"O": 0.22, "Si": 0.03, "Hf": 0.0, "Al": 0.0, "Ti": 0.75}, "threshold_shift_V": -0.963, "largest_force_left_eV_per_angstrom": 0.691, "dopants": {"Al": {"effective_coordination_number": 3.47, "oxygen_bond_angstrom": 1.732, "share_of_its_oxygens_on_Si": 0.86, "share_of_its_oxygens_on_Hf": 0.14}, "Ti": {"effective_coordination_number": 3.83, "oxygen_bond_angstrom": 1.795, "share_of_its_oxygens_on_Si": 0.75, "share_of_its_oxygens_on_Hf": 0.12}}, "Si_O_Si_bridges": 40, "oxygens_on_one_Si": 15, "O_O_bonds": 0}, "structure_from_the_learned_potentials": {"cell_angstrom": [10.5, 10.5, 28.0], "elements": "O Si Si Si O O O Si O O O O O O O Si O O Si Si O O Si O O Si O O Si O Si O Si O Si O O O Si O O O O O Si Si O O O Si O O O O Si O O Si O O O O O Si O Si O Si Si Si O O O O O Hf O Hf O O Hf Hf Hf Hf Hf O O O Hf O O O O Hf O Hf O O O O O O O O O O O O O Hf O Hf Hf O Hf Hf O O O O Hf Hf O O O Hf O O Hf O Hf Hf Hf O O O Hf O O O O Hf O O Al O Ti O O Al O O O Ti O", "tags": "11101010011010101100010010001110100001111110111101101010100001010011101011112111111121212122222122121222122212212221111121112221112222112212212111111111111", "positions_angstrom": [[9.379, 5.113, 14.264], [6.821, 9.997, 10.367], [4.576, 9.048, 12.164], [6.634, 8.382, 7.596], [6.017, 1.318, 13.524], [3.826, 2.789, 8.911], [9.732, 9.555, 13.719], [9.465, 2.589, 8.364], [0.504, 2.255, 7.9], [4.58, 5.758, 13.135], [7.996, 9.548, 11.355], [0.215, 10.23, 7.858], [6.918, 1.12, 10.149], [9.564, 5.928, 6.177], [8.29, 1.749, 12.332], [0.152, 10.073, 6.222], [10.437, 3.312, 11.626], [7.318, 3.469, 14.182], [8.408, 1.641, 5.927], [4.251, 2.934, 7.372], [5.741, 6.997, 7.598], [6.738, 7.618, 17.228], [5.97, 5.375, 7.519], [7.142, 5.053, 6.455], [4.36, 2.186, 11.55], [5.689, 0.572, 6.189], [8.088, 7.968, 7.053], [10.138, 7.206, 8.487], [0.932, 2.037, 11.286], [0.676, 5.557, 10.247], [7.155, 5.194, 10.332], [8.391, 1.663, 7.562], [3.73, 3.195, 10.461], [6.766, 9.087, 9.038], [2.854, 0.858, 6.235], [1.548, 0.157, 5.563], [4.211, 0.313, 5.519], [9.185, 2.252, 9.898], [9.994, 6.684, 10.02], [7.494, 5.144, 16.24], [6.196, 6.3, 11.013], [10.136, 7.752, 17.082], [3.902, 10.318, 12.899], [4.683, 4.481, 7.072], [7.83, 4.937, 14.664], [4.458, 1.356, 13.013], [7.082, 6.145, 13.851], [7.259, 3.728, 11.041], [3.076, 2.492, 6.31], [7.51, 1.942, 13.744], [10.136, 7.793, 11.186], [6.43, 4.784, 8.955], [8.588, 5.898, 10.184], [9.149, 4.119, 7.968], [5.597, 6.788, 13.929], [2.651, 0.53, 7.845], [3.62, 7.916, 11.481], [9.586, 7.378, 6.954], [9.504, 0.503, 5.529], [8.792, 3.213, 5.528], [6.974, 1.133, 5.339], [2.078, 3.256, 10.844], [6.045, 9.573, 6.684], [7.86, 2.234, 10.851], [5.433, 1.809, 7.226], [8.686, 4.574, 6.474], [1.231, 1.298, 12.625], [9.823, 0.08, 14.969], [0.993, 4.543, 11.439], [1.196, 0.878, 8.479], [0.835, 0.732, 15.165], [10.424, 8.464, 6.056], [8.37, 2.591, 18.979], [8.518, 1.191, 14.834], [1.462, 2.642, 18.929], [8.522, 6.545, 17.378], [10.153, 1.278, 20.846], [3.211, 4.082, 18.524], [4.851, 7.962, 18.98], [8.446, 7.886, 19.028], [4.907, 1.318, 17.429], [10.198, 3.912, 18.497], [10.083, 9.201, 18.486], [6.629, 9.198, 18.523], [6.653, 5.057, 22.235], [3.261, 2.689, 17.074], [4.905, 9.009, 22.599], [4.95, 2.658, 19.02], [4.905, 7.641, 21.129], [5.16, 5.164, 18.476], [3.149, 3.806, 20.649], [6.653, 6.524, 20.84], [10.157, 3.806, 20.652], [10.153, 5.055, 22.238], [3.151, 1.277, 20.844], [8.26, 1.285, 17.293], [4.9, 3.759, 22.599], [1.406, 9.005, 22.601], [3.226, 0.235, 16.941], [10.152, 6.525, 20.844], [3.5, 2.035, 14.083], [1.405, 3.758, 22.611], [1.402, 0.948, 22.661], [8.403, 0.952, 22.66], [3.049, 7.977, 17.107], [8.4, 6.203, 22.658], [6.66, 3.804, 20.652], [4.904, 0.95, 22.653], [1.401, 5.13, 18.813], [4.904, 2.391, 21.128], [6.661, 9.054, 20.646], [1.556, 1.531, 17.157], [1.403, 7.64, 21.126], [1.402, 6.202, 22.658], [8.404, 7.642, 21.127], [1.41, 6.574, 17.315], [6.533, 0.067, 16.965], [9.479, 10.169, 16.5], [6.622, 2.573, 17.02], [1.354, 7.966, 19.005], [10.153, 10.302, 22.232], [3.066, 9.359, 18.515], [1.205, 10.466, 18.399], [1.262, 3.327, 15.046], [3.155, 6.526, 20.844], [6.656, 10.305, 22.231], [10.155, 9.054, 20.645], [8.391, 10.411, 18.762], [6.726, 3.926, 18.528], [8.395, 5.126, 18.775], [1.402, 2.393, 21.135], [8.405, 2.395, 21.133], [3.152, 10.302, 22.23], [8.408, 3.76, 22.61], [10.101, 2.314, 17.152], [3.155, 5.46, 17.073], [3.152, 5.054, 22.236], [6.657, 1.276, 20.841], [4.872, 10.438, 18.869], [4.905, 6.202, 22.661], [8.407, 9.008, 22.602], [4.72, 6.783, 17.258], [3.152, 9.054, 20.644], [5.011, 6.957, 15.36], [1.768, 1.912, 14.165], [1.463, 5.155, 12.799], [4.44, 6.256, 11.459], [3.961, 4.773, 10.545], [1.394, 6.418, 15.275], [9.33, 8.929, 12.174], [5.372, 9.78, 10.988], [10.224, 5.222, 16.942], [1.114, 0.954, 10.093], [0.694, 5.003, 14.572], [5.597, 8.221, 13.132]]}, "structure_after_r2SCAN": {"cell_angstrom": [10.5, 10.5, 28.0], "elements": "O Si Si Si O O O Si O O O O O O O Si O O Si Si O O Si O O Si O O Si O Si O Si O Si O O O Si O O O O O Si Si O O O Si O O O O Si O O Si O O O O O Si O Si O Si Si Si O O O O O Hf O Hf O O Hf Hf Hf Hf Hf O O O Hf O O O O Hf O Hf O O O O O O O O O O O O O Hf O Hf Hf O Hf Hf O O O O Hf Hf O O O Hf O O Hf O Hf Hf Hf O O O Hf O O O O Hf O O Al O Ti O O Al O O O Ti O", "tags": "11101010011010101100010010001110100001111110111101101010100001010011101011112111111121212122222122121222122212212221111121112221112222112212212111111111111", "positions_angstrom": [[9.425, 5.284, 14.109], [7.141, 9.921, 10.378], [4.846, 8.979, 12.364], [6.634, 8.382, 7.596], [6.041, 1.392, 13.576], [3.826, 2.789, 8.911], [9.788, 9.529, 13.676], [9.465, 2.589, 8.364], [0.504, 2.255, 7.9], [4.509, 5.711, 13.159], [8.636, 9.698, 10.902], [0.215, 10.23, 7.858], [6.917, 1.04, 10.182], [9.564, 5.928, 6.177], [8.327, 1.676, 12.317], [0.152, 10.073, 6.222], [10.518, 3.313, 11.632], [7.493, 3.476, 14.068], [8.408, 1.641, 5.927], [4.251, 2.934, 7.372], [5.741, 6.997, 7.598], [6.574, 7.075, 17.59], [5.97, 5.375, 7.519], [7.142, 5.053, 6.455], [4.431, 2.271, 11.588], [5.689, 0.572, 6.189], [8.088, 7.968, 7.053], [10.138, 7.206, 8.487], [0.984, 1.997, 11.34], [0.694, 5.432, 10.093], [7.188, 5.139, 10.34], [8.391, 1.663, 7.562], [3.78, 3.22, 10.461], [6.766, 9.087, 9.038], [2.854, 0.858, 6.235], [1.548, 0.157, 5.563], [4.211, 0.313, 5.519], [9.194, 2.239, 9.892], [10.039, 6.603, 9.994], [7.648, 5.008, 16.154], [6.27, 6.204, 11.128], [9.994, 7.291, 17.413], [4.06, 10.354, 12.678], [4.683, 4.481, 7.072], [7.915, 4.96, 14.579], [4.503, 1.388, 13.023], [6.982, 6.116, 13.904], [7.27, 3.66, 11.007], [3.076, 2.492, 6.31], [7.574, 1.922, 13.739], [10.282, 7.626, 11.215], [6.43, 4.784, 8.955], [8.616, 5.85, 10.163], [9.149, 4.119, 7.968], [5.458, 6.599, 14.184], [2.651, 0.53, 7.845], [3.956, 7.964, 11.434], [9.586, 7.378, 6.954], [9.504, 0.503, 5.529], [8.792, 3.213, 5.528], [6.974, 1.133, 5.339], [2.149, 3.208, 10.883], [6.045, 9.573, 6.684], [7.878, 2.168, 10.851], [5.433, 1.809, 7.226], [8.686, 4.574, 6.474], [1.21, 1.195, 12.658], [9.776, -0.008, 14.991], [1.072, 4.527, 11.353], [1.196, 0.878, 8.479], [0.797, 0.655, 15.291], [10.424, 8.464, 6.056], [8.245, 1.952, 19.338], [8.51, 1.106, 14.82], [1.332, 2.006, 19.276], [8.413, 6.009, 17.667], [10.019, 0.647, 21.216], [3.052, 3.466, 18.852], [4.708, 7.337, 19.336], [8.309, 7.283, 19.41], [4.773, 0.71, 17.756], [10.057, 3.354, 18.86], [9.988, 8.561, 18.929], [6.514, 8.608, 18.876], [6.519, 4.426, 22.605], [3.049, 2.106, 17.348], [4.77, 8.378, 22.969], [4.771, 2.023, 19.362], [4.77, 7.01, 21.499], [5.037, 4.534, 18.736], [3.015, 3.176, 21.019], [6.519, 5.894, 21.21], [10.022, 3.175, 21.022], [10.018, 4.424, 22.608], [3.017, 0.646, 21.214], [8.16, 0.735, 17.557], [4.766, 3.129, 22.97], [1.272, 8.375, 22.971], [3.096, -0.365, 17.307], [10.018, 5.894, 21.214], [3.465, 1.891, 14.124], [1.271, 3.128, 22.982], [1.268, 0.317, 23.031], [8.269, 0.321, 23.03], [2.956, 7.404, 17.435], [8.265, 5.573, 23.028], [6.526, 3.173, 21.022], [4.77, 0.319, 23.023], [1.29, 4.51, 19.176], [4.769, 1.76, 21.498], [6.526, 8.423, 21.016], [1.394, 0.896, 17.499], [1.268, 7.009, 21.496], [1.268, 5.571, 23.029], [8.27, 7.012, 21.497], [1.276, 5.987, 17.631], [6.414, -0.483, 17.318], [9.378, 9.918, 16.444], [6.508, 2.039, 17.342], [1.25, 7.323, 19.366], [10.019, 9.672, 22.602], [2.96, 8.733, 18.877], [1.058, 9.834, 18.716], [1.095, 3.321, 14.689], [3.021, 5.895, 21.214], [6.521, 9.675, 22.601], [10.021, 8.424, 21.015], [8.347, 9.79, 18.945], [6.56, 3.269, 18.949], [8.163, 4.497, 18.982], [1.268, 1.762, 21.505], [8.271, 1.764, 21.503], [3.018, 9.671, 22.601], [8.274, 3.129, 22.98], [9.997, 1.844, 17.466], [2.998, 4.874, 17.41], [3.018, 4.424, 22.606], [6.522, 0.646, 21.211], [4.758, 9.825, 19.201], [4.771, 5.572, 23.032], [8.272, 8.378, 22.972], [4.598, 6.185, 17.56], [3.018, 8.423, 21.014], [4.929, 6.27, 15.641], [1.73, 1.793, 14.235], [1.565, 5.309, 12.616], [4.495, 6.217, 11.483], [3.957, 4.802, 10.473], [1.303, 6.053, 15.586], [9.607, 8.932, 12.079], [6.171, 9.399, 11.538], [10.106, 4.742, 17.396], [1.129, 0.962, 10.093], [0.733, 5.015, 14.349], [5.304, 8.179, 13.732]]}, "run_times": ["melt and quench of 2 cells with the learned potential PET-MAD, 64 runs (155 atoms): 1,878 to 4,129 s each on 4 vCPUs (AMD EPYC, Intel Xeon).", "r²SCAN relaxation, 128 runs (155 atoms): 105 to 705 s each on 16 vCPUs (AMD EPYC, Intel Xeon).", "HSE06 single point, 4 runs (155 atoms): 358 to 824 s each on 16 vCPUs (AMD EPYC, Intel Xeon)."]}